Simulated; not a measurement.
{"formula": "Rb2ZnH4", "space_group": "Pnma", "property": "point defect", "of": {"defect": "Cu on Zn's site"}, "method": {"name": "DD-RSH-CAM supercell at one k-point, with the atoms held where r²SCAN left them after a search in PBEsol, and corrected for its size", "program": "VASP 6.6.1, with our DFT code for the band gap and the permittivities, and pydefect 0.10.1 for the correction", "known_error": "Four deep acceptors' levels were 0.4 to 1.2 eV deeper than measured."}, "notes": ["Charges from +1 to −3 were calculated, in a supercell of 56 atoms whose images lie 10.1 Å apart. There, at one mean-value k-point, away from Γ, VASP relaxed 17 defect structures with PBEsol, and then, with r²SCAN, the best at each charge that the defect held. A relaxation stops, often at its first step in the second functional, once it is predicted to gain under 4 meV more in the first or 8 meV in the second, and that gain is counted. One that runs out of steps may have up to 50 meV left. The size correction (after Kumagai and Oba) uses a static permittivity of 6.5 to 7.2 by axis.", "VASP then ran DD-RSH-CAM on three of the defect's structures and on the perfect cell, with the atoms held. Those are the states that were stable in r²SCAN or might become so, with any other spin that lay lowest in PBEsol but that neither of the two could hold, and the hybrid hasn't tested any other charge. The valence-band top is the perfect cell's highest level, moved by r²SCAN's step from its k-point to the true top, and the gap of 6.9 eV is DD-RSH-CAM's by our DFT code. DD-RSH-CAM's share of exact exchange falls from 100% at short range to 34% at long range, which is the inverse of the crystal's electronic permittivity, and is half way between at 0.4 Å.", "Where Cu has a partly filled d or f shell, its levels are less sure, since its structures and spins come from semilocal functionals, and a hybrid too can misplace such a shell.", "Only the nearest neighbours are listed, so longer bonds may be left out.", "The remaining notes are on the crystal's structure and ground state.", "The gap in r²SCAN is typically 20 to 30% too narrow, by our tests."], "caution": "Some of these results are doubtful; see the notes after them.", "values": {"host_band_gap_eV": 6.87, "stable_charges": [1, 0, -1], "transition_levels": [{"charges": "+1/0", "above_valence_band_eV": 3.05, "below_conduction_band_eV": 3.83}, {"charges": "0/-1", "above_valence_band_eV": 4.32, "below_conduction_band_eV": 2.55}]}, "structure": {"cell": {"a": 8.142, "b": 5.997, "c": 10.55}, "sites": [["Rb", "4c", 0.0172, 0.25, 0.185], ["Rb", "4c", 0.3407, 0.25, 0.9045], ["Zn", "4c", 0.2578, 0.25, 0.5825], ["H", "4c", 0.1949, 0.25, 0.4337], ["H", "4c", 0.459, 0.25, 0.5937], ["H", "8d", 0.1835, 0.0261, 0.652]], "relaxed_in": "r²SCAN", "starting_structure": "a calculated one from the Materials Project"}, "ground_state": {"method": "r²SCAN", "program": "our DFT code", "energy_above_hull_meV_per_atom": 0, "magnetic_order": "none"}, "notes_on_the_results": {"notes": ["As the Fermi level rises through the gap, the defect's charge goes from +1 to 0, then −1. (+1/0) lies 3.05 eV above the valence-band top and 3.83 eV below the conduction-band bottom. (0/−1) lies 4.32 eV above the valence-band top and 2.55 eV below the conduction-band bottom.", "Counting from the valence-band top, the study from r²SCAN's energies, in HSE06's gap of 5.2 eV, has (+1/0) at 2.51 eV; (0/−1) at 2.77 eV. That puts (+1/0) 2.68 eV and (0/−1) 2.42 eV below HSE06's conduction-band bottom.", "At a charge of −1, it has 4 H at 1.65 Å, where Zn had 4 H at 1.65 Å. At a charge of 0, with one unpaired electron and 92% of the atoms' spin on one Cu, it has 4 H at 1.58 Å, where Zn had 4 H at 1.65 Å. At a charge of +1, it has 4 H at 1.50 Å, where Zn had 4 H at 1.65 Å, and one H atom has moved 1.9 Å off its site.", "At a charge of +1, DD-RSH-CAM leaves a force of 0.7 eV/Å, net of any in the perfect cell, on an atom, so that state might gain up to some tenths of an eV by relaxing."]}, "run_times": {"this_property": ["Our DFT code, r²SCAN DFPT permittivity and Born charges with their ground state (28 atoms, 24 k-points, further k-points of its own for the field's response): 19 s on 16 vCPUs (AMD EPYC).", "Our DFT code, RPA@r²SCAN dielectric matrix at one q-point with its ground state (28 atoms, 2 k-points, 2,149 empty bands, 100 eV screening cutoff): 1.7 min on 16 vCPUs (AMD EPYC).", "Our DFT code, DD-RSH-CAM single point (28 atoms, 18 k-points): 87 s on 16 vCPUs (AMD EPYC).", "Our DFT code, DD-RSH-CAM's screened stand-in single point with band energies (28 atoms, 18 k-points, bands at 4 k-points): 2.5 min on 16 vCPUs (AMD EPYC).", "Our DFT code, r²SCAN single point (28 atoms, 24 k-points): 13 s on 4 vCPUs (AMD EPYC).", "Our DFT code, HSE06 single point with band energies (28 atoms, 18 k-points, bands at 4 k-points): 2.6 min on 16 vCPUs (AMD EPYC).", "Our DFT code, r²SCAN single point with band energies (28 atoms, 54 k-points, bands at 4 k-points): 7 s on 16 vCPUs (AMD EPYC).", "Our DFT code, r²SCAN DFPT Γ-point phonons, permittivity and Born charges with their ground state (28 atoms, 24 k-points, further k-points of its own for the field's response): 58 s on 16 vCPUs (AMD EPYC).", "pydefect, finite-size charge corrections, 18 runs: 2 s each on 4 vCPUs, summing to 36 s.", "Its runs, timed or not, include those on the perfect crystal, and the semilocal search for the defect's structures."]}}